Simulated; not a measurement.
{"formula": "CsCeGeSe4", "space_group": "P2_1", "property": "effective masses", "method": {"name": "r²SCAN+rVV10 without spin–orbit coupling or phonons, as the bare bands' conductivity masses, averaged over each edge's carriers at 300 K", "program": "The DFT code and BoltzTraP2 26.3.1"}, "notes": ["A carrier's mass is the harmonic mean over directions.", "The distance to the next band is the least at one k-point, among the states within 0.1 eV of the edge.", "A density-of-states mass is that of one band with both spins which would hold as many carriers.", "The moments are held in their order, which a real crystal may have lost at 300 K. Another order, even of nearly the same energy, can halve or double a heavy mass.", "Values are capped at 50 mₑ. A heavier mass is only rough, and the interpolation's noise can make it far too light.", "Coordinates of k are in the reciprocal axes of the conventional cell.", "The remaining notes are on the crystal's structure and ground state.", "r²SCAN leaves the 4f electron of trivalent Ce at the Fermi level, which can make an insulator a metal. A partly filled 4f shell has several states in r²SCAN, and a calculation can end in one that is up to 0.1 eV per atom above the lowest.", "r²SCAN+rVV10 can choose the wrong magnetic order, or give one to a crystal that really has none."], "caution": "Some of these results are doubtful; see the notes after them.", "structure": {"cell": {"a": 6.807, "b": 7.117, "c": 9.708, "beta": 109.57}, "sites": [["Cs", "2a", 0.2434, 0, 0.438], ["Ce", "2a", 0.2652, 0.9792, 0.9481], ["Ge", "2a", 0.2958, 0.516, 0.1743], ["Se", "2a", 0.078, 0.5691, 0.9315], ["Se", "2a", 0.1018, 0.51, 0.3317], ["Se", "2a", 0.4557, 0.2602, 0.7829], ["Se", "2a", 0.4998, 0.2414, 0.2032]], "relaxed_in": "r²SCAN+rVV10", "starting_structure": "a calculated one from the Open Quantum Materials Database"}, "values": {"electron_mass_mₑ": 4.0, "electron_masses_by_direction_mₑ": {"along b": 1.5, "at 6° from the normal to the bc plane": 20, "at 6° from c": "over 50"}, "electron_density_of_states_mass_mₑ": 4.2, "effective_density_of_conduction_states_at_300_K_per_cm3": 2.2e+20, "conduction_bottom_at": "zone-boundary point k = (0, 0, 0.5)", "distance_to_the_next_conduction_band_of_its_spin_eV": 0.0, "distance_to_the_conduction_bottom_of_the_other_spin_eV": 0.17, "hole_mass_mₑ": "over 50", "hole_masses_by_direction_mₑ": {"along b": 34, "along a": "over 50", "normal to the ab plane": "over 50"}, "hole_density_of_states_mass_mₑ": 13, "effective_density_of_valence_states_at_300_K_per_cm3": 1.2e+21, "valence_top_at": "zone-boundary point k = (0.5, 0, −0.5)", "distance_to_the_next_valence_band_of_its_spin_eV": 0.0, "distance_to_the_valence_top_of_the_other_spin_eV": 1.01}, "ground_state": {"method": "r²SCAN+rVV10", "program": "dft", "energy_above_hull_meV_per_atom": 0, "magnetic_order": "ferromagnetic", "kind_of_order_is_decided_in_this_method": false}, "notes_on_the_results": {"notes": ["Electrons, whose edge lies at the zone-boundary point k = (0, 0, 0.5): 1.46 mₑ along b, 19.9 at 6° from the normal to the bc plane and 58 at 6° from c, with a harmonic mean of 3.98. Their density-of-states mass, that of one band with both spins which would hold as many carriers as all their valleys do, is 4.22 mₑ. At the edge's own wavevector, the next band of its spin lies 0.06 eV higher. Among the states within 0.1 eV of the edge, that vertical distance falls to zero. The other spin's edge lies about 0.17 eV higher.", "Holes, whose edge lies at the zone-boundary point k = (0.5, 0, −0.5): 34.1 mₑ along b, 100 along a and 3300 normal to the ab plane, with a harmonic mean of 77. Their density-of-states mass, that of one band with both spins which would hold as many carriers as all their valleys do, is 13.1 mₑ. At the edge's own wavevector, the next band of its spin lies 0.05 eV lower. Among the states within 0.1 eV of the edge, that vertical distance falls to zero. The other spin's edge lies about 1.01 eV lower.", "HSE06 puts the conduction bottom at zone-boundary point k = (0.5, 0, 0), so the electrons' masses may differ from these.", "HSE06 puts the valence top at Γ, so the holes' masses may differ from these.", "The gap of these bands, 0.90 eV, is well under HSE06's, 2.52, so their edges may be other states than the real ones, or have other shapes.", "The conduction band may be cerium's 4f, which r²SCAN misplaces.", "The remaining notes are on the crystal's structure and ground state.", "The magnetic order is undecided, since the lowest states are too close to rank with confidence.", "The gap depends on the order: in r²SCAN+rVV10 and on the same k-points, another state, with opposed spins and no net moment, has a gap that is 0.06 eV wider.", "Beside the open 4f shell of trivalent Ce, the gap in r²SCAN+rVV10 usually opens at the 4f levels, and one of this size was typically a third of HSE06's in our tests."], "on_the_method": {"known_error": "We have no test on magnets or on bands as narrow as its electrons' and holes', whose masses depend strongly on the functional, and whose real carriers often hop as small polarons."}}, "run_times": {"this_property": ["r²SCAN+rVV10 single point with band energies, 6 runs (14 atoms, 96 k-points, spin-polarised): from 13 min (bands at 1 k-point) to 19 min (bands at 320 k-points) on 16 vCPUs (Intel Xeon), summing to 99 min.", "BoltzTraP2, band interpolation and Boltzmann transport (14 atoms, 11 bands, 393 irreducible k-points): 5 s on 4 vCPUs (Intel Xeon).", "Together these used 26 vCPU-hours."]}}